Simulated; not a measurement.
{"formula": "Ni4IrPt4", "space_group": "I4/mmm", "property": "magnetic moments under pressure", "method": {"name": "r²SCAN, from cells of slightly less and more volume with the shape and atoms relaxed, at 0 K", "program": "dft", "known_error": "In our tests of r²SCAN on three strongly magnetic metals, the net moment's fall with pressure was within 12% of the measured one in two of them, but three times too small in YFe₂, and in 29 crystals whose d ln m/d ln V was 1 or more, another meta-GGA found no magnetic order in half, and typically differed by a factor of two in the rest."}, "notes": ["The values leave out spin–orbit coupling.", "The remaining notes are on the crystal's structure and ground state.", "The magnetic orders were compared without spin–orbit coupling, which is strong on Ir, and can change which is lowest.", "r²SCAN can give a metal moments that are too large, or that the real one lacks, and can choose the wrong order."], "structure": {"cell": {"a": 8.036, "c": 3.719}, "sites": [["Ni", "8h", 0.3379, 0.3379, 0], ["Ir", "2a", 0, 0, 0], ["Pt", "8i", 0.3243, 0, 0]], "relaxed_in": "r²SCAN", "starting_structure": "a calculated one from the Alexandria database"}, "values": {"log_moment_slope_with_log_volume": 0.98, "hydrostatic_bulk_modulus_GPa": 243}, "ground_state": {"method": "r²SCAN", "program": "dft", "energy_above_hull_meV_per_atom": 60, "magnetic_order": "ferromagnetic"}, "notes_on_the_results": {"notes": ["With 2% less and more volume (steps of 0.02 in ln V), and the shape and atoms relaxed, in the same magnetic order, the pressure changes by +5.11 and −4.60 GPa, which is a bulk modulus of 243 GPa. Each 1% of volume changes a by 0.30% and c by 0.40%.", "The integral of the spin density's size, which is 0.78 μB per atom, changes by −2.01% when squeezed and by +1.92% when stretched, so d ln m/d ln V is 0.98. The net moment changes by −0.106 and +0.101 μB per formula unit."]}, "run_times": {"this_property": ["r²SCAN relaxation in a fixed cell, 7 runs (9 atoms, 1,029 k-points, spin-polarised): from 25 s to 47 s (both of those: 1 step) on 16 vCPUs (Intel Xeon), summing to 4.0 min."]}}